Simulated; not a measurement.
{"formula": "Th2N2Se", "space_group": "P-3m1", "property": "refractive index and optical absorption", "method": {"name": "r²SCAN by independent particles, moved to HSE06's gap, without excitons, local fields, phonons or spin–orbit coupling", "program": "dft", "known_error": "In our tests on 54 crystals with direct gaps over 1.2 eV, it missed the refractive index measured below the gap by 3% on average, while Abbe numbers were about a quarter too high, and absorption near the edge was often only half the measured."}, "notes": ["The onsets share the error of HSE06's gap. In our tests on 150 semiconductors to which it gave 1 to 4 eV, HSE06 missed the measured gap by 0.3 eV on average, and was up to about 1 eV too narrow in ionic ones.", "The remaining notes are on the crystal's structure and ground state.", "The gap in r²SCAN is typically 20 to 30% too narrow, by our tests."], "caution": "The crystal's structure or ground state is in some doubt; see the notes after the results.", "structure": {"cell": {"a": 4.04, "c": 7.194}, "sites": [["Th", "2d", "1/3", "2/3", 0.2966], ["N", "2d", "1/3", "2/3", 0.6259], ["Se", "1a", 0, 0, 0]], "relaxed_in": "r²SCAN", "starting_structure": "a calculated one from the Materials Project"}, "values": {"refractive_index_at_long_wavelengths": 2.64, "electronic_permittivity": 6.98, "refractive_index_at_589_nm": 2.79, "refractive_index_at_589_nm_by_polarisation": {"across c": 2.78, "along c": 2.81}, "birefringence_at_long_wavelengths": 0.03, "birefringence_at_589_nm": 0.038, "abbe_number": null, "onset_of_direct_absorption_at_1_per_μm_eV": 3.11, "onset_above_band_gap_eV": 0.76, "onset_of_direct_absorption_at_10_per_μm_eV": 3.87, "direct_absorption_at_589_nm_per_μm": 0, "efficiency_of_an_ideal_solar_cell_0.5_μm_thick_by_direct_absorption_percent": 5.4}, "ground_state": {"method": "r²SCAN", "program": "dft", "energy_above_hull_meV_per_atom": 0, "magnetic_order": "none"}, "notes_on_the_results": {"notes": ["Every transition is moved up by 0.57 eV, which makes the least direct gap 2.46 eV, as in HSE06. The band gap in HSE06 is 2.34 eV, and without phonons nothing is absorbed between the two.", "The transition across r²SCAN's least direct gap, at Γ, is weak: its Kane energy 2|p|²/m is 0.37 eV, as a mean over polarisations (0.00 across c and 1.1 along c). The first transition at that point whose mean Kane energy is 1 eV or more lies 1.84 eV higher.", "Direct absorption that is under 1 per μm, but can still matter in a thick piece, begins at the least direct gap of 2.46 eV.", "Some polarisation reaches 1 per μm at 2.59 eV, and at 3.34 eV all of them do, a spread of 0.75 eV. By axis, it is first reached at 3.34 eV across c and 2.59 eV along c.", "Up to 9 eV, the mean ε₂, smoothed, has peaks of 13 at 5.2 eV and 7.0 at 8.4 eV.", "The mean index rises by 0.1267 from 656 to 486 nm, for an Abbe number of 14.1, which doesn't count, since the crystal absorbs at or near those wavelengths.", "Sunlight (AM1.5G) offers 8.3 mA/cm² above the band gap of 2.34 eV, of which a film 500 nm thick on a mirror, with no reflection at its front, absorbs 2.9 by direct transitions. With only the radiative loss of a perfect absorber with that gap, a film's efficiency would be 5.4%.", "Spin–orbit coupling, which is left out, narrows the band gap by 0.09 eV, but hardly changes the least direct one.", "The remaining notes are on the crystal's structure and ground state.", "Learned potentials relaxed some other structures of this formula and put them higher, and DFT didn't calculate them, so one may still be lower."]}, "run_times": {"this_property": ["HSE06 single point with band energies (5 atoms, 144 k-points, bands at 2 k-points): 14 s on 16 vCPUs (AMD EPYC).", "r²SCAN single point with independent-particle optics, 2 runs (5 atoms, 196 k-points): 8 s (1 k-point for the optics, 33 empty bands) and 4.6 min (45 empty bands) on 4 vCPUs (AMD EPYC).", "Together these used 23 vCPU-minutes."]}}